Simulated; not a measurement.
{"series": "Responses to fields and strains: ZrO2, in a cell of 32 formula units, as a (001) film", "what_changes": "the strain", "about": "These values are gathered from the members' own records, and the series may have further members that aren't given here. A pair of members is compared in the methods that have both. The methods disagree on it if two put it in opposite orders, each by more than any stated margin, and it's otherwise too close to tell if one is within that margin. Signs are counted likewise. A percentage is null where the mean size is within the margin. Agreement between methods doesn't show that they're right.", "quantities": [{"quantity": "the polar phase's static permittivity normal to the film", "methods_and_checks": ["DFT, for one domain at 0 K, from structures that the learned potential PET-MAD proposed. Each functional has its own relaxations. Against measurements, the static permittivity of stress-free cells in r²SCAN+rVV10 had errors of −31 to +145% (8 values) in HfO2 and its alloys and −11 to +27% (6 values) in ZrO2 and its alloys."], "members": [{"member": "-3%", "r²SCAN+rVV10": 25.7, "r²SCAN": 26.1, "PBEsol": 26.3, "LDA": 24.9}, {"member": "-2%", "r²SCAN+rVV10": 25.7, "r²SCAN": 26.4, "PBEsol": 26.4, "LDA": 24.9}, {"member": "-1%", "r²SCAN+rVV10": 26.1, "r²SCAN": 26.8, "PBEsol": 26.8, "LDA": 25.1}, {"member": "0%", "r²SCAN+rVV10": 26.7, "r²SCAN": 27.6, "PBEsol": 27.4, "LDA": 25.5}, {"member": "1%", "r²SCAN+rVV10": 27.6, "r²SCAN": 28.6, "PBEsol": 28.3, "LDA": 26.1}, {"member": "2%", "r²SCAN+rVV10": 28.6, "r²SCAN": 29.8, "PBEsol": 29.5, "LDA": 27.0}, {"member": "3%", "r²SCAN+rVV10": 30.0, "r²SCAN": 31.6, "PBEsol": 31.0, "LDA": 28.2}], "agreement": {"margin": 0.3, "all methods": {"on_each_member's_sign": {"agree": 7, "disagree": 0}, "on_each_pair's_order": {"agree": 18, "disagree": 0, "too_close_to_tell": 3}}, "r²SCAN against r²SCAN+rVV10": {"on_each_member's_sign": {"agree": 7, "disagree": 0}, "on_each_pair's_order": {"agree": 20, "disagree": 0, "too_close_to_tell": 1}, "mean_difference": 0.929, "mean_absolute_difference_as_percent_of_the_mean_size": 3.4, "mean_absolute_difference_in_changes_between_members_as_percent_of_their_mean_size": 24.3}, "PBEsol against r²SCAN+rVV10": {"on_each_member's_sign": {"agree": 7, "disagree": 0}, "on_each_pair's_order": {"agree": 20, "disagree": 0, "too_close_to_tell": 1}, "mean_difference": 0.757, "mean_absolute_difference_as_percent_of_the_mean_size": 2.8, "mean_absolute_difference_in_changes_between_members_as_percent_of_their_mean_size": 7.9}, "LDA against r²SCAN+rVV10": {"on_each_member's_sign": {"agree": 7, "disagree": 0}, "on_each_pair's_order": {"agree": 18, "disagree": 0, "too_close_to_tell": 3}, "mean_difference": -1.24, "mean_absolute_difference_as_percent_of_the_mean_size": 4.6, "mean_absolute_difference_in_changes_between_members_as_percent_of_their_mean_size": 25.2}}}, {"quantity": "the polar phase's e33, in C/m²", "methods_and_checks": ["DFT, for one domain at 0 K, from structures that the learned potential PET-MAD proposed. Each functional has its own relaxations. Signs are for an axis along the polarisation, as counted from the fluorite structure. This quantity wasn't checked against measurements in HfO2 or ZrO2."], "members": [{"member": "-3%", "r²SCAN+rVV10": -0.6, "r²SCAN": -0.35, "PBEsol": -0.52, "LDA": -0.85}, {"member": "-2%", "r²SCAN+rVV10": -0.98, "r²SCAN": -0.76, "PBEsol": -0.9, "LDA": -1.19}, {"member": "-1%", "r²SCAN+rVV10": -1.33, "r²SCAN": -1.14, "PBEsol": -1.24, "LDA": -1.49}, {"member": "0%", "r²SCAN+rVV10": -1.66, "r²SCAN": -1.49, "PBEsol": -1.57, "LDA": -1.78}, {"member": "1%", "r²SCAN+rVV10": -1.98, "r²SCAN": -1.83, "PBEsol": -1.88, "LDA": -2.06}, {"member": "2%", "r²SCAN+rVV10": -2.28, "r²SCAN": -2.16, "PBEsol": -2.19, "LDA": -2.35}, {"member": "3%", "r²SCAN+rVV10": -2.57, "r²SCAN": -2.54, "PBEsol": -2.5, "LDA": -2.62}], "agreement": {"margin": 0.015, "all methods": {"on_each_member's_sign": {"agree": 7, "disagree": 0}, "on_each_pair's_order": {"agree": 21, "disagree": 0}}, "r²SCAN against r²SCAN+rVV10": {"on_each_member's_sign": {"agree": 7, "disagree": 0}, "on_each_pair's_order": {"agree": 21, "disagree": 0}, "mean_difference": 0.161, "mean_absolute_difference_as_percent_of_the_mean_size": 9.9, "mean_absolute_difference_in_changes_between_members_as_percent_of_their_mean_size": 9.8}, "PBEsol against r²SCAN+rVV10": {"on_each_member's_sign": {"agree": 7, "disagree": 0}, "on_each_pair's_order": {"agree": 21, "disagree": 0}, "mean_difference": 0.0857, "mean_absolute_difference_as_percent_of_the_mean_size": 5.3, "mean_absolute_difference_in_changes_between_members_as_percent_of_their_mean_size": 1.3}, "LDA against r²SCAN+rVV10": {"on_each_member's_sign": {"agree": 7, "disagree": 0}, "on_each_pair's_order": {"agree": 21, "disagree": 0}, "mean_difference": -0.134, "mean_absolute_difference_as_percent_of_the_mean_size": 8.2, "mean_absolute_difference_in_changes_between_members_as_percent_of_their_mean_size": 10.5}}}, {"quantity": "the polar phase's d33 with its plane clamped, in pm/V", "methods_and_checks": ["DFT, for one domain at 0 K, from structures that the learned potential PET-MAD proposed. Each functional has its own relaxations. Signs are for an axis along the polarisation, as counted from the fluorite structure. This quantity wasn't checked against measurements in HfO2 or ZrO2."], "members": [{"member": "-3%", "r²SCAN+rVV10": -1.43, "r²SCAN": -0.84, "PBEsol": -1.28, "LDA": -1.99}, {"member": "-2%", "r²SCAN+rVV10": -2.43, "r²SCAN": -1.87, "PBEsol": -2.28, "LDA": -2.91}, {"member": "-1%", "r²SCAN+rVV10": -3.41, "r²SCAN": -2.87, "PBEsol": -3.27, "LDA": -3.82}, {"member": "0%", "r²SCAN+rVV10": -4.42, "r²SCAN": -3.91, "PBEsol": -4.3, "LDA": -4.77}, {"member": "1%", "r²SCAN+rVV10": -5.51, "r²SCAN": -5.01, "PBEsol": -5.4, "LDA": -5.8}, {"member": "2%", "r²SCAN+rVV10": -6.64, "r²SCAN": -6.19, "PBEsol": -6.59, "LDA": -6.95}, {"member": "3%", "note": "Its own record lists a doubt. The polar phase's softest strain has a modulus of 49 GPa in r²SCAN+rVV10, 32 GPa in r²SCAN, 46 GPa in PBEsol and 64 GPa in LDA, so the constants d that involve it are uncertain.", "r²SCAN+rVV10": -7.84, "r²SCAN": -7.72, "PBEsol": -7.9, "LDA": -8.15}], "agreement": {"margin": 0.05, "all methods": {"on_each_member's_sign": {"agree": 7, "disagree": 0}, "on_each_pair's_order": {"agree": 21, "disagree": 0}}, "r²SCAN against r²SCAN+rVV10": {"on_each_member's_sign": {"agree": 7, "disagree": 0}, "on_each_pair's_order": {"agree": 21, "disagree": 0}, "mean_difference": 0.467, "mean_absolute_difference_as_percent_of_the_mean_size": 10.3, "mean_absolute_difference_in_changes_between_members_as_percent_of_their_mean_size": 5.6}, "PBEsol against r²SCAN+rVV10": {"on_each_member's_sign": {"agree": 7, "disagree": 0}, "on_each_pair's_order": {"agree": 21, "disagree": 0}, "mean_difference": 0.0943, "mean_absolute_difference_as_percent_of_the_mean_size": 2.5, "mean_absolute_difference_in_changes_between_members_as_percent_of_their_mean_size": 2.9}, "LDA against r²SCAN+rVV10": {"on_each_member's_sign": {"agree": 7, "disagree": 0}, "on_each_pair's_order": {"agree": 21, "disagree": 0}, "mean_difference": -0.387, "mean_absolute_difference_as_percent_of_the_mean_size": 8.6, "mean_absolute_difference_in_changes_between_members_as_percent_of_their_mean_size": 4.2}}}, {"quantity": "the monoclinic phase's static permittivity normal to the film, with its long axis (when stress-free) along the film's normal and its twofold axis in the film's plane", "methods_and_checks": ["DFT, for one domain at 0 K, from structures that the learned potential PET-MAD proposed. Each functional has its own relaxations. Against measurements, the static permittivity of stress-free cells in r²SCAN+rVV10 had errors of −31 to +145% (8 values) in HfO2 and its alloys and −11 to +27% (6 values) in ZrO2 and its alloys."], "members": [{"member": "-3%", "r²SCAN+rVV10": 15.9, "r²SCAN": 16.0, "PBEsol": 16.3, "LDA": 15.6}, {"member": "-2%", "r²SCAN+rVV10": 16.0, "r²SCAN": 16.2, "PBEsol": 16.4, "LDA": 15.6}, {"member": "-1%", "r²SCAN+rVV10": 16.1, "r²SCAN": 16.4, "PBEsol": 16.7, "LDA": 15.8}, {"member": "0%", "r²SCAN+rVV10": 16.4, "r²SCAN": 16.8, "PBEsol": 17.0, "LDA": 16.0}, {"member": "1%", "r²SCAN+rVV10": 16.8, "r²SCAN": 17.3, "PBEsol": 17.4, "LDA": 16.4}], "agreement": {"margin": 0.2, "all methods": {"on_each_member's_sign": {"agree": 5, "disagree": 0}, "on_each_pair's_order": {"agree": 6, "disagree": 0, "too_close_to_tell": 4}}, "r²SCAN against r²SCAN+rVV10": {"on_each_member's_sign": {"agree": 5, "disagree": 0}, "on_each_pair's_order": {"agree": 7, "disagree": 0, "too_close_to_tell": 3}, "mean_difference": 0.3, "mean_absolute_difference_as_percent_of_the_mean_size": 1.8, "mean_absolute_difference_in_changes_between_members_as_percent_of_their_mean_size": 45.5}, "PBEsol against r²SCAN+rVV10": {"on_each_member's_sign": {"agree": 5, "disagree": 0}, "on_each_pair's_order": {"agree": 7, "disagree": 0, "too_close_to_tell": 3}, "mean_difference": 0.52, "mean_absolute_difference_as_percent_of_the_mean_size": 3.2, "mean_absolute_difference_in_changes_between_members_as_percent_of_their_mean_size": 27.3}, "LDA against r²SCAN+rVV10": {"on_each_member's_sign": {"agree": 5, "disagree": 0}, "on_each_pair's_order": {"agree": 6, "disagree": 0, "too_close_to_tell": 4}, "mean_difference": -0.36, "mean_absolute_difference_as_percent_of_the_mean_size": 2.2, "mean_absolute_difference_in_changes_between_members_as_percent_of_their_mean_size": 13.6}}}, {"quantity": "the tetragonal phase's static permittivity normal to the film, with its fourfold axis in the film's plane", "methods_and_checks": ["DFT, for one domain at 0 K, from structures that the learned potential PET-MAD proposed. Each functional has its own relaxations. Against measurements, the static permittivity of stress-free cells in r²SCAN+rVV10 had errors of −31 to +145% (8 values) in HfO2 and its alloys and −11 to +27% (6 values) in ZrO2 and its alloys."], "members": [{"member": "-2%", "r²SCAN+rVV10": 52.7, "r²SCAN": 59.8, "PBEsol": 56.1, "LDA": 45.2}, {"member": "-1%", "r²SCAN+rVV10": 60.0, "r²SCAN": 69.2, "PBEsol": 64.8, "LDA": 50.9}, {"member": "0%", "r²SCAN+rVV10": 69.7, "r²SCAN": 81.7, "PBEsol": 76.4, "LDA": 58.3}, {"member": "1%", "r²SCAN+rVV10": 82.4, "r²SCAN": 98.1, "PBEsol": 92.0, "LDA": 67.9}, {"member": "2%", "note": "In every method the tetragonal cell has distorted with the cell's own period, and only 0% of the Hf and Zr that could have eight bonds keep them. That can halve its permittivity.", "r²SCAN+rVV10": 20.3, "r²SCAN": 20.7, "LDA": 19.7}], "agreement": {"margin": 0.7, "all methods": {"on_each_member's_sign": {"agree": 5, "disagree": 0}, "on_each_pair's_order": {"agree": 10, "disagree": 0}}, "r²SCAN against r²SCAN+rVV10": {"on_each_member's_sign": {"agree": 5, "disagree": 0}, "on_each_pair's_order": {"agree": 10, "disagree": 0}, "mean_difference": 8.88, "mean_absolute_difference_as_percent_of_the_mean_size": 15.6, "mean_absolute_difference_in_changes_between_members_as_percent_of_their_mean_size": 25.1}, "LDA against r²SCAN+rVV10": {"on_each_member's_sign": {"agree": 5, "disagree": 0}, "on_each_pair's_order": {"agree": 10, "disagree": 0}, "mean_difference": -8.62, "mean_absolute_difference_as_percent_of_the_mean_size": 15.1, "mean_absolute_difference_in_changes_between_members_as_percent_of_their_mean_size": 22.5}, "PBEsol against r²SCAN+rVV10": {"on_each_member's_sign": {"agree": 4, "disagree": 0}, "on_each_pair's_order": {"agree": 6, "disagree": 0}, "mean_difference": 6.12, "mean_absolute_difference_as_percent_of_the_mean_size": 9.3, "mean_absolute_difference_in_changes_between_members_as_percent_of_their_mean_size": 20.7}}}, {"quantity": "the monoclinic phase's static permittivity normal to the film, with its long axis (when stress-free) in the film's plane and its twofold axis in the film's plane", "methods_and_checks": ["DFT, for one domain at 0 K, from structures that the learned potential PET-MAD proposed. Each functional has its own relaxations. Against measurements, the static permittivity of stress-free cells in r²SCAN+rVV10 had errors of −31 to +145% (8 values) in HfO2 and its alloys and −11 to +27% (6 values) in ZrO2 and its alloys."], "members": [{"member": "2%", "r²SCAN+rVV10": 22.2, "r²SCAN": 22.6, "PBEsol": 23.3, "LDA": 22.0}, {"member": "3%", "r²SCAN+rVV10": 22.2, "r²SCAN": 22.6, "PBEsol": 23.2, "LDA": 22.0}], "agreement": {"margin": 0.2, "all methods": {"on_each_member's_sign": {"agree": 2, "disagree": 0}, "on_each_pair's_order": {"agree": 0, "disagree": 0, "too_close_to_tell": 1}}, "r²SCAN against r²SCAN+rVV10": {"on_each_member's_sign": {"agree": 2, "disagree": 0}, "on_each_pair's_order": {"agree": 0, "disagree": 0, "too_close_to_tell": 1}, "mean_difference": 0.4, "mean_absolute_difference_as_percent_of_the_mean_size": 1.8, "mean_absolute_difference_in_changes_between_members_as_percent_of_their_mean_size": null}, "PBEsol against r²SCAN+rVV10": {"on_each_member's_sign": {"agree": 2, "disagree": 0}, "on_each_pair's_order": {"agree": 0, "disagree": 0, "too_close_to_tell": 1}, "mean_difference": 1.05, "mean_absolute_difference_as_percent_of_the_mean_size": 4.7, "mean_absolute_difference_in_changes_between_members_as_percent_of_their_mean_size": null}, "LDA against r²SCAN+rVV10": {"on_each_member's_sign": {"agree": 2, "disagree": 0}, "on_each_pair's_order": {"agree": 0, "disagree": 0, "too_close_to_tell": 1}, "mean_difference": -0.2, "mean_absolute_difference_as_percent_of_the_mean_size": 0.9, "mean_absolute_difference_in_changes_between_members_as_percent_of_their_mean_size": null}}}]}